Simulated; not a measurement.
{"formula": "MnAl2O4", "space_group": "Fd-3m", "property": "the elastic constants, and the bulk, shear and Young's moduli, in a hybrid", "method": {"name": "small strains in a hybrid, starting from the crystal as relaxed in B3LYP", "program": "dft", "run_in": "B3LYP", "as_run": ["The DFT code strained the relaxed crystal in B3LYP. Its stresses aren't corrected for its coarse k-mesh, since r²SCAN may not hold this insulator's state."], "in_general": "The crystal is strained slightly along each independent direction, in the hybrid that relaxed it and its own magnetic order. Each cell's atoms are relaxed on a coarse k-mesh, and r²SCAN's change of stress on a fine one corrects for that, except in a magnetic or correlated insulator, or where a strain nearly closes r²SCAN's gap. The moduli are Hill's means at 0 K. The DFT code relaxes the crystal and each strained cell's atoms, and gives the stresses. Our own scripts combine them and fit the constants."}, "caution": "Some of these results are doubtful; see the notes after them.", "values": {"bulk_modulus_in_GPa": 193, "shear_modulus_in_GPa": 87, "Young's_modulus_in_GPa": 228}, "structure": {"origin_choice": 2, "cell": {"a": 8.243}, "sites": [["Mn", "8a", 0.125, 0.125, 0.125], ["Al", "16d", 0.5, 0.5, 0.5], ["O", "32e", 0.2665, 0.2665, 0.2665]], "relaxed_in": "B3LYP", "starting_structure": "a calculated one from the Materials Project"}, "notes_on_the_results": {"notes": ["The DFT code strained the relaxed crystal in B3LYP. Its stresses aren't corrected for its coarse k-mesh, since r²SCAN may not hold this insulator's state.", "Elastic constants in GPa (atoms relaxed under strains of about 1%): C₁₁ = 270, C₁₂ = 154, C₄₄ = 115.", "A polycrystal, by Hill's mean: bulk modulus 193 GPa, shear modulus 87.3 GPa, Young's modulus 228 GPa, Poisson's ratio 0.30."]}, "run_times": {"this_calculation": ["B3LYP relaxation in a fixed cell for the elastic constants, 3 runs (14 atoms, 3×3×3 k-mesh, spin-polarised): from 7 s (1 step) to 38 s (3 steps) on 16 vCPUs, summing to 60 s."]}}